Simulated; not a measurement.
{"series": "Capture at the levels of N_O–Nb_Hf in monoclinic HfO₂", "what_changes": "the charge", "about": "These values are gathered from the members' own records, and the series may have further members that aren't given here. A pair of members is compared in the methods that have both. The methods disagree on it if two put it in opposite orders, each by more than any stated margin, and it's otherwise too close to tell if one is within that margin. Signs are counted likewise. A percentage is null where the mean size is within the margin. Agreement between methods doesn't show that they're right.", "quantities": [{"quantity": "the level above the valence band, in eV", "methods_and_checks": ["DFT, in supercells of 120 to 224 sites, with the screened hybrid HSE06, r²SCAN with 1/ε∞ of exact exchange (DD-r²SCAN), the middle-range hybrid HISS and plain r²SCAN. Each has its own band edges and its own curves, along the line between the two charges' minima. A small v is a vacancy. HSE06's levels passed their lab check, missing 55 measured ones, mostly in Si, Ge and GaN, by 0.13 eV on average (10% of the gap), while HISS's and r²SCAN's failed it. HSE06's differences within a host missed by 0.14 eV, nearly their own mean size, its only three in oxides were about 0.4 eV too shallow, and no gate oxide or silicon nitride was checked."], "members": [{"member": "(+1/0)", "note": "It lies on site 1 of O's 2 kinds (4 Hf at a mean 2.20 Å in the crystal). +1 is never the stable charge. Its own record has further notes.", "HSE06": 1.15, "DD-r²SCAN": 1.66, "HISS": 1.76, "r²SCAN": 0.47}, {"member": "(0/-1)", "note": "It lies on site 1 of O's 2 kinds (4 Hf at a mean 2.20 Å in the crystal).", "HSE06": 4.35, "DD-r²SCAN": 4.72, "HISS": 4.76, "r²SCAN": 3.69}, {"member": "(-1/-2)", "note": "It lies on site 1 of O's 2 kinds (4 Hf at a mean 2.20 Å in the crystal). Its own record has further notes.", "HSE06": 4.93, "DD-r²SCAN": 5.29, "HISS": 5.48, "r²SCAN": 4.14}], "agreement": {"margin": 0.03, "all methods": {"on_each_member's_sign": {"agree": 3, "disagree": 0}, "on_each_pair's_order": {"agree": 3, "disagree": 0}}, "DD-r²SCAN against HSE06": {"on_each_member's_sign": {"agree": 3, "disagree": 0}, "on_each_pair's_order": {"agree": 3, "disagree": 0}, "mean_difference": 0.413, "mean_absolute_difference_as_percent_of_the_mean_size": 11.9, "mean_absolute_difference_in_changes_between_members_as_percent_of_their_mean_size": 4.0}, "HISS against HSE06": {"on_each_member's_sign": {"agree": 3, "disagree": 0}, "on_each_pair's_order": {"agree": 3, "disagree": 0}, "mean_difference": 0.523, "mean_absolute_difference_as_percent_of_the_mean_size": 15.1, "mean_absolute_difference_in_changes_between_members_as_percent_of_their_mean_size": 5.3}, "r²SCAN against HSE06": {"on_each_member's_sign": {"agree": 3, "disagree": 0}, "on_each_pair's_order": {"agree": 3, "disagree": 0}, "mean_difference": -0.71, "mean_absolute_difference_as_percent_of_the_mean_size": 20.4, "mean_absolute_difference_in_changes_between_members_as_percent_of_their_mean_size": 3.4}}}, {"quantity": "the mean of the two charges' relaxation energies, in eV", "methods_and_checks": ["DFT, in supercells of 120 to 224 sites, with the screened hybrid HSE06, r²SCAN with 1/ε∞ of exact exchange (DD-r²SCAN), the middle-range hybrid HISS and plain r²SCAN. Each has its own band edges and its own curves, along the line between the two charges' minima. A small v is a vacancy. These missed their lab check: 20 in HSE06, mostly in GaN, were too large by 0.17 eV on average (53% of their mean), as an offset and not a factor, though changes within a host were good to 28%."], "members": [{"member": "(+1/0)", "note": "It lies on site 1 of O's 2 kinds (4 Hf at a mean 2.20 Å in the crystal). +1 is never the stable charge. Its own record has further notes. r²SCAN's rests on an extended curve.", "HSE06": 1.22, "DD-r²SCAN": 1.29, "HISS": 1.38, "r²SCAN": 1.05}, {"member": "(0/-1)", "note": "It lies on site 1 of O's 2 kinds (4 Hf at a mean 2.20 Å in the crystal).", "HSE06": 0.91, "DD-r²SCAN": 0.95, "HISS": 1.01, "r²SCAN": 0.8}, {"member": "(-1/-2)", "note": "It lies on site 1 of O's 2 kinds (4 Hf at a mean 2.20 Å in the crystal). Its own record has further notes.", "HSE06": 0.82, "DD-r²SCAN": 0.87, "HISS": 0.91, "r²SCAN": 0.72}], "agreement": {"margin": 0.03, "all methods": {"on_each_member's_sign": {"agree": 3, "disagree": 0}, "on_each_pair's_order": {"agree": 3, "disagree": 0}}, "DD-r²SCAN against HSE06": {"on_each_member's_sign": {"agree": 3, "disagree": 0}, "on_each_pair's_order": {"agree": 3, "disagree": 0}, "mean_difference": 0.0533, "mean_absolute_difference_as_percent_of_the_mean_size": 5.4, "mean_absolute_difference_in_changes_between_members_as_percent_of_their_mean_size": 7.5}, "HISS against HSE06": {"on_each_member's_sign": {"agree": 3, "disagree": 0}, "on_each_pair's_order": {"agree": 3, "disagree": 0}, "mean_difference": 0.117, "mean_absolute_difference_as_percent_of_the_mean_size": 11.9, "mean_absolute_difference_in_changes_between_members_as_percent_of_their_mean_size": 17.5}, "r²SCAN against HSE06": {"on_each_member's_sign": {"agree": 3, "disagree": 0}, "on_each_pair's_order": {"agree": 3, "disagree": 0}, "mean_difference": -0.127, "mean_absolute_difference_as_percent_of_the_mean_size": 12.9, "mean_absolute_difference_in_changes_between_members_as_percent_of_their_mean_size": 17.5}}}, {"quantity": "the classical barrier to capturing an electron, in eV, where the level is in the gap and the curves give one under 2.5", "methods_and_checks": ["DFT, in supercells of 120 to 224 sites, with the screened hybrid HSE06, r²SCAN with 1/ε∞ of exact exchange (DD-r²SCAN), the middle-range hybrid HISS and plain r²SCAN. Each has its own band edges and its own curves, along the line between the two charges' minima. A small v is a vacancy. These missed their lab check: half of 16 in HSE06 were 0.12 to 2.3 eV where the measured activation energy is under 0.09, so a high one doesn't show that the real capture is slow."], "members": [{"member": "(+1/0)", "note": "It lies on site 1 of O's 2 kinds (4 Hf at a mean 2.20 Å in the crystal). +1 is never the stable charge. Its own record has further notes."}, {"member": "(0/-1)", "note": "It lies on site 1 of O's 2 kinds (4 Hf at a mean 2.20 Å in the crystal). r²SCAN's rests on an extended curve.", "HSE06": 0.07, "r²SCAN": 0.0}, {"member": "(-1/-2)", "note": "It lies on site 1 of O's 2 kinds (4 Hf at a mean 2.20 Å in the crystal). Its own record has further notes.", "HSE06": 0.0, "DD-r²SCAN": 0.07, "HISS": 0.01, "r²SCAN": 0.02}]}]}